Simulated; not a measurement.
{"formula": "BaCaAu2Ga2", "space_group": "P-3m1", "property": "plasma frequency and Fermi velocity", "method": {"name": "r²SCAN", "program": "The DFT code and BoltzTraP2 26.3.1", "known_error": "In our tests on 28 metals, its plasma frequencies missed the measured ones by 13% in the median and were mostly too high, most of all in the magnets Fe and FeSn, at 1.7 and 2.6 times the measured."}, "notes": ["BoltzTraP2 interpolated the bands from 168 irreducible k-points. The sums over the Fermi surface are at 300 K, without spin–orbit coupling. The plasma frequency is Drude's, unscreened. All electrons are taken to have one mean free path λ, which isn't calculated. Correlations that make electrons heavier are left out."], "values": {"plasma_frequency_eV": 4.39, "rms_fermi_velocity_1e5_m_per_s": 5.05, "resistivity_times_mean_free_path_1e-16_ohm_m2": 15.2, "lowest_plasma_frequency_eV": 1.44, "highest_plasma_frequency_eV": 5.28, "resistivity_times_mean_free_path_along_best_axis_1e-16_ohm_m2": 10.7, "resistivity_times_mean_free_path_along_worst_axis_1e-16_ohm_m2": 98.7}, "structure": {"cell": {"a": 4.6, "c": 8.102}, "sites": [["Ba", "1a", 0, 0, 0], ["Ca", "1b", 0, 0, 0.5], ["Au", "2d", "1/3", "2/3", 0.3006], ["Ga", "2d", "1/3", "2/3", 0.6996]], "relaxed_in": "r²SCAN", "starting_structure": "a calculated one from the Alexandria database"}, "ground_state": {"method": "r²SCAN", "program": "dft", "energy_above_hull_meV_per_atom": 42, "magnetic_order": "none"}, "notes_on_the_results": {"notes": ["The plasma frequency is 5.28 eV in the ab plane and 1.44 along c, with a root mean square of 4.39. On their own k-mesh, these sums have 0.72 states per eV and atom at the Fermi level.", "The resistivity times λ is 10.7 × 10⁻¹⁶ Ω m² in the ab plane and 98.7 along c, with a harmonic mean of 15.2."]}, "run_times": {"this_property": ["r²SCAN single point with band energies, 2 runs (6 atoms, 375 k-points): 17 s (bands at 69 k-points) and 22 s (bands at 168 k-points) on 4 vCPUs (AMD EPYC).", "r²SCAN single point with band energies (6 atoms, 375 k-points, bands at 320 k-points): 10 s on 16 vCPUs (AMD EPYC).", "BoltzTraP2, band interpolation and Boltzmann transport, 2 runs (6 atoms, 5 bands): 10 s (69 irreducible k-points) and 10 s (168 irreducible k-points) on 4 vCPUs (AMD EPYC).", "Together these used 6.6 vCPU-minutes."]}}